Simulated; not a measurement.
{"formula": "HfV2MoO6", "space_group": "R3", "property": "surface energy and band edges", "of": {"face": "(0 1 -1 5)", "terminations": ["O, with HfVO at 0.43 Å beneath it as cut", "O, with VMoO at 0.46 Å beneath it as cut"]}, "method": {"name": "r²SCAN+U (U = 1 eV on V and 2.7 eV on Mo) on a slab", "program": "our DFT code"}, "notes": ["The cut breaks 10.7 V–O (2.11 to 2.16 Å), 6.4 Mo–O (2.13 to 2.15 Å) and 4.3 Hf–O (2.16 Å) bonds per nm², for the two new faces together.", "The slab's two sides differ, so its energy and stress are their means, and any pair of numbers is in the order of the terminations.", "In the slab's middle, the orbitals that have a U started from the crystal's own filling. Near its faces they went on from a thinner slab's, which had started from that too. The free atoms were slightly shaken. The outer ions' other fillings weren't searched, and one may lie lower.", "The slab is bare and stoichiometric. A learned potential (PET-OMat) chose its cut and starting positions, from which r²SCAN+U relaxed it, with its middle held.", "The values leave out spin–orbit coupling.", "The remaining notes are on the crystal's structure and ground state.", "In r²SCAN+U, our DFT code puts Mo₂O₃, of which our lists have no measured sample, 0.2 eV per Mo below a mixture of Mo and MoO₂, with the metal at its fitted energy. VASP, whose U acts on other orbitals, puts it 0.1 eV above. So the energy of a reaction in which trivalent Mo changes its valence is unsure by a few tenths of an eV per Mo, which can bear on the energy above the hull.", "The gap in r²SCAN+U may be too narrow, but a U on Mo or W can also open a gap in a crystal that is really a metal.", "r²SCAN+U can choose the wrong magnetic order, or give one to a crystal that really has none."], "caution": "Some of these results are doubtful; see the notes after them.", "structure": {"cell": {"a": 5.218, "c": 14.505}, "sites": [["Hf", "3a", 0, 0, 0], ["V", "3a", 0, 0, 0.198], ["V", "3a", 0, 0, 0.7017], ["Mo", "3a", 0, 0, 0.5042], ["O", "9b", 0.0013, 0.3029, 0.6045], ["O", "9b", 0.0321, 0.6807, 0.7655]], "relaxed_in": "r²SCAN+U (U = 1 eV on V and 2.7 eV on Mo)", "starting_structure": "a calculated one from the Alexandria database", "slab": {"atoms": 160, "thickness_A": 19.5, "surface_cell": {"a": 5.22, "b": 17.9, "gamma": 90.0}}}, "values": {"mean_surface_energy_J_per_m2": null, "ionisation_energy_eV": null, "electron_affinity_eV": null}, "ground_state": {"method": "r²SCAN+U", "program": "our DFT code", "energy_above_hull_meV_per_atom": 65, "magnetic_order": "antiferromagnetic"}, "notes_on_the_results": {"notes": ["Those differ slightly, which adds to the error of any difference between the runs, and can by itself fail a check.", "The slab, or the cell that it's set against, may not have kept the crystal's state of spins and orbitals. So its figures are unreliable, and none is given as a value.", "The remaining notes are on the crystal's structure and ground state.", "The crystal's relaxation began in space group P1 with 10 atoms in the primitive cell, and ended within 0.03 Å of the higher symmetry of space group R3.", "The lowest calculated mixture of competing phases rests on the fitted energy of Mo, with which that metal's compounds are usually off by 0.1 eV for each of its atoms, and seldom by over 0.3. Alloys and other metal-rich compounds of Mo are left out in r²SCAN+U, and one of them might lower the mixture."], "on_the_method": {"known_error": "None applies, since it gives no value."}}, "run_times": {"this_property": ["The learned potential PET-OMat, first guess at the structure, which DFT may not use (20 atoms): 9 s on 4 vCPUs (AMD EPYC).", "The learned potential PET-OMat, screening and relaxations of candidate slabs, 8 runs: from 7 s (at most 96 atoms) to 6.3 min (at most 196 atoms, 7 faces) on 16 vCPUs, summing to 15 min.", "Our DFT code, r²SCAN+U single point (60 atoms, 36 k-points, spin-polarised, cell with vacuum): 24 min on 16 vCPUs (AMD EPYC).", "Our DFT code, r²SCAN+U single point (60 atoms, 121 k-points, spin-polarised, cell with vacuum): 44 min on 32 vCPUs (Intel Xeon).", "Our DFT code, r²SCAN+U single point, 24 runs (spin-polarised): from 17 s (20 atoms, 156 k-points) to 57 min (160 atoms, 12 k-points, cell with vacuum) on 16 vCPUs, summing to 4.4 h.", "Our DFT code, r²SCAN+U single point, 8 runs (spin-polarised, cell with vacuum): from 13 min (100 atoms, 66 k-points) to 1.8 h (160 atoms, 44 k-points) on 32 vCPUs, summing to 5.9 h.", "Our DFT code, r²SCAN+U relaxation in a fixed cell, 6 runs (spin-polarised): from 2.5 min (20 atoms, 156 k-points, 7 steps) to 58 min (100 atoms, 10 k-points, cell with vacuum, 20 steps) on 16 vCPUs, summing to 1.9 h.", "Our DFT code, r²SCAN+U relaxation in a fixed cell, 4 runs (spin-polarised): from 8.8 min (20 atoms, 1,188 k-points, 6 steps) to 76 min (160 atoms, 21 k-points, cell with vacuum, 11 steps) on 32 vCPUs (Intel Xeon), summing to 2.6 h.", "Our DFT code, r²SCAN+U single point with band energies, 3 runs (spin-polarised): from 14 s (20 atoms, 98 k-points, bands at 1 k-point) to 43 min (160 atoms, 12 k-points, bands at 22 k-points, cell with vacuum) on 16 vCPUs, summing to 51 min.", "Our DFT code, r²SCAN+U single point with band energies (20 atoms, 32 k-points, bands at 1 k-point, spin-polarised): 10 s on 4 vCPUs (AMD EPYC).", "Our DFT code, r²SCAN+U single point with band energies (160 atoms, 44 k-points, bands at 22 k-points, spin-polarised, cell with vacuum): 64 min on 32 vCPUs (Intel Xeon).", "Our DFT code, HSE06 single point with band energies (20 atoms, 32 k-points, bands at 2 k-points, spin-polarised): 73 s on 16 vCPUs (AMD EPYC).", "Our DFT code, HSE06 single point (80 atoms, 4 k-points, spin-polarised, cell with vacuum): 2.5 h on 32 vCPUs (Intel Xeon).", "Together these used 534 vCPU-hours.", "These runs were for 9 cuts of its faces together."]}}